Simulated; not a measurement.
{"material": "Pb(001) on SiC(10−10) (4H structure)", "family": "metal films on covalent crystals", "design": {"metal": "Pb(001)", "substrate": "4H-SiC(10-10)"}, "interface": "Pb(001) on SiC(10−10) (4H structure)", "metal_structure": "fcc", "model": "A clean film on a clean face, at 0 K. It is strained to a common cell with at least six of its atoms to a layer, and never to a smaller one or a multiple of that, even where the two lattices match, so it usually meets the face at many different sites. The work of adhesion is the work to part them, or twice the metal's surface energy if that is less. The contact angle follows from it by the Young–Dupré equation.", "method": "r²SCAN+rVV10 with PAW at 450 eV, in the DFT code. The learned potential PET-MAD searched for the face's reconstruction and the film's placing, and DFT relaxed the lowest that it found, with the ceramic's lower half held and the film's outer layers rigid. There is no dipole correction. Each material's crystal and surface energy, and an insulator's band edges, were calculated once beforehand, and aren't among this design's timed runs.", "check_against_measurements": {"summary": "This method failed its check. The work of adhesion was compared with published wetting, mostly read at second hand. Nearly all is of liquid drops, whose works were divided by 0.78, the median ratio of the liquids' measured tensions to the calculated surface energies. On 27 pairs, changes were 0.65 J/m² off, where 0.45 was allowed and predicting none gives 0.61, and the values were 0.7 J/m² too high on average, perhaps because the measured faces were oxidised. Changes of metal on one crystal were 0.44 off, against 0.70, and changes of crystal 0.92, against 0.36. The angle was not scored, and the height and the barrier are unchecked. Only six of the listed crystals were compared, and no film of Sb, Bi or a compound.", "properties": {}}, "known_limit": "The work to part is the strained film's, while the metal's surface energy is the unstrained one. The contact angle, the cap on the work of adhesion and any interface energy therefore mix the two, and may be biased where the strain changes the film's area by over 5%, as it does in this cell. The size of that bias wasn't calculated.", "caution": "Some of these results are doubtful; see the notes after them.", "work_of_adhesion_J_per_m2": 0.93, "work_to_part_J_per_m2": 1.67, "work_to_part_before_sides_relax_J_per_m2": 2.46, "work_to_part_by_PET_MAD_J_per_m2": 1.43, "given_back_as_sides_relax_J_per_m2": {"film": 0.47, "ceramic": 0.31}, "contact_angle_degrees": 0, "metal_surface_energy_J_per_m2": 0.47, "ceramic_surface_energy_mean_of_both_faces_J_per_m2": 3.38, "first_layer_above_highest_ceramic_atom_angstrom": 1.94, "first_layer_to_nearest_ceramic_atom": {"Pb–Si": {"least_angstrom": 2.73, "mean_angstrom": 2.92, "film_atoms": 8, "film_atoms_near_the_least": 6, "near_means_within_angstrom": 0.35}, "Pb–C": {"least_angstrom": 2.39, "mean_angstrom": 2.7, "film_atoms": 8, "film_atoms_near_the_least": 6, "near_means_within_angstrom": 0.35}}, "in_the_top_angstrom_of_a_cell_of_the_bare_face": "3 C and 3 Si", "area_angstrom2": 92.9, "film_principal_strains": [0.016, -0.069], "angle_as_laid_between_film_shortest_in_plane_bond_and_face_shortest_repeat_degrees": 47.5, "k_mesh": [3, 3, 1], "electron_barrier_with_HSE06_edges_eV": 1.67, "ceramic_HSE06_gap_on_its_mesh_eV": 3.14, "barrier_range_over_the_middle_atoms_eV": 0.77, "barrier_definition": "The bulk's HSE06 conduction edge, lined up on the electrostatic potential at the slab's middle atoms, less the slab's r²SCAN+rVV10 Fermi level. The range is the span of those atoms' line-ups. That span is between single sites of a thin, relaxed slab, and isn't the mean's error. In 173 test designs the innermost atoms alone moved the mean by at most about 0.25 eV.", "bulk_HSE06_and_r2SCAN_edges_seconds_on_16_CPUs": 20, "crystals": ["SiC is indexed in P63mc, with a = 3.075 Å, c = 10.067 Å, as DFT relaxed it. It started from the Materials Project's entry mp-11714, which PET-MAD relaxed first."], "structure_relaxed_by_PET_MAD": {"cell_angstrom": [[9.224, 0.0, 0.0], [0.0, 10.067, 0.0], [0.0, 0.0, 30.992]], "elements": ["Si", "Si", "Si", "C", "C", "C", "Si", "Si", "Si", "Si", "Si", "Si", "C", "C", "C", "C", "C", "C", "Si", "Si", "Si", "C", "C", "C", "Si", "Si", "Si", "C", "C", "C", "Si", "Si", "Si", "Si", "Si", "Si", "C", "C", "C", "C", "C", "C", "Si", "Si", "Si", "C", "C", "C", "Si", "Si", "Si", "C", "C", "C", "Si", "Si", "Si", "Si", "Si", "Si", "C", "C", "C", "C", "C", "C", "Si", "Si", "Si", "C", "C", "C", "Si", "Si", "Si", "C", "C", "C", "Si", "Si", "Si", "Si", "Si", "Si", "C", "C", "C", "C", "C", "C", "Si", "Si", "Si", "C", "C", "C", "Pb", "Pb", "Pb", "Pb", "Pb", "Pb", "Pb", "Pb", "Pb", "Pb", "Pb", "Pb", "Pb", "Pb", "Pb", "Pb", "Pb", "Pb", "Pb", "Pb", "Pb", "Pb", "Pb", "Pb", "Pb", "Pb", "Pb", "Pb", "Pb", "Pb", "Pb", "Pb"], "positions_angstrom": [[1.537, 7.661, 5.551], [4.612, 7.661, 5.551], [7.687, 7.661, 5.551], [1.537, 9.376, 5.5], [4.612, 9.376, 5.5], [7.687, 9.376, 5.5], [9.224, 0.084, 6.136], [3.075, 0.084, 6.136], [6.149, 0.084, 6.136], [0.0, 4.964, 6.415], [3.075, 4.964, 6.415], [6.15, 4.964, 6.415], [0.0, 1.916, 6.32], [3.075, 1.916, 6.32], [6.15, 1.916, 6.32], [0.0, 6.797, 6.117], [3.075, 6.797, 6.117], [6.15, 6.797, 6.117], [1.538, 2.467, 7.105], [4.612, 2.467, 7.105], [7.687, 2.467, 7.105], [1.538, 4.372, 7.177], [4.612, 4.372, 7.177], [7.687, 4.372, 7.177], [0.0, 7.592, 8.034], [3.075, 7.592, 8.034], [6.149, 7.592, 8.034], [0.0, 9.459, 8.021], [3.075, 9.459, 8.021], [6.149, 9.459, 8.021], [1.537, 0.012, 8.9], [4.612, 0.012, 8.9], [7.687, 0.012, 8.9], [1.537, 5.043, 8.969], [4.612, 5.043, 8.969], [7.687, 5.043, 8.969], [1.537, 1.894, 8.959], [4.612, 1.894, 8.959], [7.687, 1.894, 8.959], [1.537, 6.922, 8.884], [4.612, 6.922, 8.884], [7.687, 6.922, 8.884], [0.0, 2.517, 9.816], [3.075, 2.517, 9.816], [6.149, 2.517, 9.816], [0.0, 4.41, 9.816], [3.075, 4.41, 9.816], [6.149, 4.41, 9.816], [1.537, 7.572, 10.701], [4.612, 7.572, 10.702], [7.686, 7.572, 10.701], [1.539, 9.455, 10.695], [4.612, 9.455, 10.695], [7.686, 9.455, 10.693], [9.224, 0.013, 11.574], [3.076, 0.013, 11.576], [6.151, 0.012, 11.576], [-0.004, 5.043, 11.615], [3.072, 5.04, 11.618], [6.15, 5.042, 11.616], [-0.001, 1.9, 11.612], [3.081, 1.901, 11.619], [6.154, 1.899, 11.618], [-0.001, 6.928, 11.569], [3.074, 6.926, 11.573], [6.148, 6.927, 11.573], [1.535, 2.539, 12.478], [4.621, 2.536, 12.494], [7.69, 2.536, 12.496], [1.531, 4.426, 12.502], [4.613, 4.425, 12.503], [7.685, 4.424, 12.504], [3.071, 7.543, 13.382], [6.151, 7.545, 13.383], [-0.008, 7.546, 13.379], [3.077, 9.445, 13.355], [6.15, 9.446, 13.351], [9.223, 9.446, 13.347], [1.533, 10.038, 14.233], [4.62, 10.037, 14.244], [7.688, 10.042, 14.248], [1.524, 5.085, 14.33], [4.606, 5.087, 14.322], [7.682, 5.085, 14.325], [1.54, 1.852, 14.277], [4.632, 1.851, 14.325], [7.694, 1.865, 14.304], [1.529, 6.94, 14.233], [4.608, 6.948, 14.248], [7.686, 6.942, 14.235], [9.239, 2.555, 15.115], [3.075, 2.58, 15.019], [6.168, 2.57, 15.15], [9.216, 4.39, 15.116], [3.065, 4.392, 15.069], [6.14, 4.41, 15.113], [5.97, 5.158, 17.417], [3.062, 3.763, 17.537], [4.593, 8.199, 16.336], [1.558, 8.156, 16.333], [-0.021, 4.822, 17.511], [6.74, 1.946, 17.832], [0.687, 11.391, 17.611], [7.677, 8.18, 16.361], [7.224, 5.858, 20.468], [5.044, 2.815, 20.378], [7.258, 9.812, 20.115], [4.604, 7.914, 19.748], [2.637, 5.385, 20.441], [0.053, 2.866, 20.445], [2.596, 10.482, 20.282], [0.652, 7.821, 19.598], [4.858, 5.466, 23.015], [2.552, 2.949, 23.015], [4.858, 10.499, 23.015], [2.552, 7.982, 23.015], [0.246, 5.466, 23.015], [7.164, 2.949, 23.015], [0.246, 10.499, 23.015], [7.164, 7.982, 23.015], [7.164, 5.466, 25.492], [4.858, 2.949, 25.492], [7.164, 10.499, 25.492], [4.858, 7.982, 25.492], [2.552, 5.466, 25.492], [0.246, 2.949, 25.492], [2.552, 10.499, 25.492], [0.246, 7.982, 25.492]]}, "structure_relaxed_by_DFT": {"cell_angstrom": [[9.224, 0.0, 0.0], [0.0, 10.067, 0.0], [0.0, 0.0, 30.992]], "elements": ["Si", "Si", "Si", "C", "C", "C", "Si", "Si", "Si", "Si", "Si", "Si", "C", "C", "C", "C", "C", "C", "Si", "Si", "Si", "C", "C", "C", "Si", "Si", "Si", "C", "C", "C", "Si", "Si", "Si", "Si", "Si", "Si", "C", "C", "C", "C", "C", "C", "Si", "Si", "Si", "C", "C", "C", "Si", "Si", "Si", "C", "C", "C", "Si", "Si", "Si", "Si", "Si", "Si", "C", "C", "C", "C", "C", "C", "Si", "Si", "Si", "C", "C", "C", "Si", "Si", "Si", "C", "C", "C", "Si", "Si", "Si", "Si", "Si", "Si", "C", "C", "C", "C", "C", "C", "Si", "Si", "Si", "C", "C", "C", "Pb", "Pb", "Pb", "Pb", "Pb", "Pb", "Pb", "Pb", "Pb", "Pb", "Pb", "Pb", "Pb", "Pb", "Pb", "Pb", "Pb", "Pb", "Pb", "Pb", "Pb", "Pb", "Pb", "Pb", "Pb", "Pb", "Pb", "Pb", "Pb", "Pb", "Pb", "Pb"], "positions_angstrom": [[1.537, 7.661, 5.551], [4.612, 7.661, 5.551], [7.687, 7.661, 5.551], [1.537, 9.376, 5.5], [4.612, 9.376, 5.5], [7.687, 9.376, 5.5], [9.224, 0.084, 6.136], [3.075, 0.084, 6.136], [6.149, 0.084, 6.136], [0.0, 4.964, 6.415], [3.075, 4.964, 6.415], [6.15, 4.964, 6.415], [0.0, 1.916, 6.32], [3.075, 1.916, 6.32], [6.15, 1.916, 6.32], [0.0, 6.797, 6.117], [3.075, 6.797, 6.117], [6.15, 6.797, 6.117], [1.538, 2.467, 7.105], [4.612, 2.467, 7.105], [7.687, 2.467, 7.105], [1.538, 4.372, 7.177], [4.612, 4.372, 7.177], [7.687, 4.372, 7.177], [0.0, 7.592, 8.034], [3.075, 7.592, 8.034], [6.149, 7.592, 8.034], [0.0, 9.459, 8.021], [3.075, 9.459, 8.021], [6.149, 9.459, 8.021], [1.537, 0.012, 8.9], [4.612, 0.012, 8.9], [7.687, 0.012, 8.9], [1.537, 5.043, 8.969], [4.612, 5.043, 8.969], [7.687, 5.043, 8.969], [1.537, 1.894, 8.959], [4.612, 1.894, 8.959], [7.687, 1.894, 8.959], [1.537, 6.922, 8.884], [4.612, 6.922, 8.884], [7.687, 6.922, 8.884], [0.0, 2.517, 9.816], [3.075, 2.517, 9.816], [6.149, 2.517, 9.816], [0.0, 4.41, 9.816], [3.075, 4.41, 9.816], [6.149, 4.41, 9.816], [1.537, 7.569, 10.693], [4.612, 7.568, 10.694], [7.685, 7.568, 10.694], [1.539, 9.451, 10.691], [4.613, 9.451, 10.691], [7.686, 9.451, 10.69], [9.224, 0.009, 11.57], [3.076, 0.009, 11.571], [6.15, 0.009, 11.574], [-0.002, 5.042, 11.608], [3.072, 5.041, 11.61], [6.15, 5.041, 11.61], [-0.001, 1.896, 11.606], [3.083, 1.897, 11.613], [6.151, 1.896, 11.617], [-0.001, 6.925, 11.555], [3.076, 6.924, 11.561], [6.146, 6.924, 11.562], [1.538, 2.532, 12.467], [4.619, 2.534, 12.494], [7.691, 2.53, 12.488], [1.533, 4.421, 12.49], [4.611, 4.423, 12.495], [7.686, 4.419, 12.492], [3.075, 7.541, 13.364], [6.152, 7.543, 13.369], [-0.008, 7.542, 13.358], [3.077, 9.443, 13.345], [6.152, 9.442, 13.343], [9.222, 9.44, 13.338], [1.531, 10.038, 14.217], [4.62, 10.038, 14.225], [7.689, 10.038, 14.24], [1.529, 5.079, 14.308], [4.605, 5.087, 14.307], [7.684, 5.085, 14.298], [1.536, 1.853, 14.26], [4.629, 1.848, 14.335], [7.694, 1.861, 14.294], [1.53, 6.93, 14.2], [4.61, 6.943, 14.231], [7.688, 6.936, 14.212], [9.234, 2.558, 15.088], [3.065, 2.577, 15.016], [6.173, 2.575, 15.119], [9.216, 4.395, 15.097], [3.069, 4.385, 15.061], [6.142, 4.414, 15.095], [5.973, 5.186, 17.349], [3.002, 3.83, 17.517], [4.6, 8.268, 16.302], [1.595, 8.128, 16.286], [0.006, 4.9, 17.44], [6.71, 1.891, 17.741], [0.748, 11.382, 17.494], [7.699, 8.176, 16.313], [7.256, 5.875, 20.338], [5.028, 2.85, 20.207], [7.25, 9.96, 19.985], [4.656, 7.956, 19.502], [2.609, 5.611, 20.336], [-0.035, 2.771, 20.224], [2.559, 10.432, 20.177], [0.542, 7.923, 19.427], [4.862, 5.459, 22.816], [2.556, 2.942, 22.816], [4.862, 10.492, 22.816], [2.556, 7.976, 22.816], [0.25, 5.459, 22.816], [7.168, 2.942, 22.816], [0.25, 10.492, 22.816], [7.168, 7.976, 22.816], [7.168, 5.459, 25.292], [4.862, 2.942, 25.292], [7.168, 10.492, 25.292], [4.862, 7.976, 25.292], [2.556, 5.459, 25.292], [0.25, 2.942, 25.292], [2.556, 10.492, 25.292], [0.25, 7.976, 25.292]]}, "work_of_adhesion_is_capped": "The calculated work to part is larger than the metal's own work of cohesion, so the work of adhesion is the latter. The work to part is the interface's, and a margin of under about 0.1 J/m² doesn't settle which would break first.", "notes_on_the_results": {"warnings": ["The first layer's atoms have moved sideways against one another by 1.2 Å in rms, so that layer has turned or rearranged under the rest of the film, and the results are for that structure. In PET-MAD this placing takes 1.43 J/m² to part, against a median of 1.35 for all 16.", "In every placing that PET-MAD tried, some atom left its layer, so this interface is not abrupt."]}, "run_times": ["search of a film's placings with PET-MAD (128 atoms): 118 s on 16 vCPUs (AMD EPYC).", "r²SCAN+rVV10 relaxation of a slab, 6 runs (32 to 128 atoms): 62 to 695 s each on 16 vCPUs (Intel Xeon).", "r²SCAN+rVV10 levels of a slab (128 atoms): 93 s on 16 vCPUs (Intel Xeon)."]}